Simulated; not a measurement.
{"formula": "Co2IrO6", "space_group": "P4_2/mnm", "property": "band gap", "method": {"name": "HSE06, without phonons or spin–orbit coupling", "program": "The DFT code (and the DFT code for the ground state's spin–orbit coupling)", "known_error": "We have no test on such magnets, and in our tests on 44 magnetic insulators of 3d metals HSE06 missed the measured gap by 0.7 eV on average."}, "notes": ["Whether the gap is direct is judged in the zone of the magnetic cell, which is twice as large as the crystal's primitive cell and folds its bands.", "If this gap lies between the filled and the empty d levels of Co, HSE06 may overstate it, since in pyrite it sets such levels over 1 eV farther apart than GW does (Zhang and Jiang, 2021, Front. Chem. 9, 747972).", "Spin–orbit coupling, which is left out, may change this gap.", "An atomic sphere holds only a third to three quarters of a 4d or 5d ion's spin.", "The remaining notes are on the crystal's structure and ground state.", "r²SCAN+U can choose the wrong magnetic order, or give one to a crystal that really has none."], "caution": "Some of these results are doubtful; see the notes after them.", "structure": {"cell": {"a": 4.359, "c": 8.816}, "sites": [["Co", "4e", 0, 0, 0.3341], ["Ir", "2a", 0, 0, 0], ["O", "4f", 0.3063, 0.3063, 0], ["O", "8j", 0.3038, 0.3038, 0.3296]], "relaxed_in": "r²SCAN+U (U = 2.3 eV on Co)", "starting_structure": "a calculated one from the Alexandria database"}, "values": {"band_gap_eV": 1.11, "gap_type": "indirect", "least_direct_gap_eV": 1.27, "band_gap_with_spin_orbit_eV": null, "sizes_of_the_largest_moments_within_atomic_spheres_μB": {"Ir": 0.31, "O": 0.17}}, "ground_state": {"method": "r²SCAN+U", "program": "The DFT code, and the DFT code for spin–orbit coupling, in r²SCAN's locally collinear form", "energy_above_hull_meV_per_atom": 7, "band_gap_eV": 0.12, "band_gap_with_spin_orbit_eV": 0.15, "magnetic_order": "antiferromagnetic"}, "notes_on_the_results": {"notes": ["HSE06 can hold up moments and open a false gap in a compound of a 4d or 5d metal that is really a metal, as many ruthenates and molybdates are.", "HSE06 with spin–orbit coupling isn't set up here for magnets. The change that the coupling makes in r²SCAN+U would leave a gap of 1.12 eV, but what it does to this partly filled shell there needn't hold in HSE06.", "The remaining notes are on the crystal's structure and ground state.", "Spin–orbit coupling takes the ground state's largest spin moment from 0.26 to 0.17 μB.", "That build's U acts on slightly different orbitals, and its runs started from the ground state's moments, but not from its filling of the orbitals. The two runs' gaps are 0.15 eV with the coupling and 0.13 eV without it. The gap with the coupling is given as it stands, so its difference from the ground state's own gap includes the change of PAW data.", "With spin–orbit coupling, Ir's spin density can point many ways within each atom, and r²SCAN has no unique form for that. The run with it takes the locally collinear form, which follows the spin's direction at each point. The gap and Ir's spin can depend strongly on that choice, and on the code. The projected form, which is the DFT code's default and takes only the spin along one axis, tends to give narrower gaps, and the multicollinear form wider ones. None is known to be the most accurate."]}, "run_times": {"this_property": ["HSE06 single point with band energies, 2 runs (36 atoms, 32 k-points, spin-polarised): 65 s (bands at 2 k-points) and 88 s (bands at 6 k-points) on 32 vCPUs (AMD EPYC)."]}}